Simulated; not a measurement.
{"formula": "KBa4Sb3O12", "space_group": "Im-3m", "property": "effective masses", "method": {"name": "r²SCAN without spin–orbit coupling or phonons, as the bare bands' conductivity masses, averaged over each edge's carriers at 300 K", "program": "The DFT code and BoltzTraP2 26.3.1", "known_error": "In our tests against HSE06 with spin–orbit coupling, r²SCAN's mean masses were 8% off for the electrons of 12 semiconductors and 13% off for the holes of nine, which were mostly too light."}, "notes": ["The distance to the next band is the least at one k-point, among the states within 0.1 eV of the edge.", "The calculated cell is nearly 4 copies of a smaller one. That folds the bands, so the next band can be the same one, brought from another wavevector.", "The remaining notes are on the crystal's structure and ground state.", "The gap in r²SCAN is typically 20 to 30% too narrow, by our tests."], "values": {"electron_mass_mₑ": 0.43, "electron_density_of_states_mass_mₑ": 0.42, "effective_density_of_conduction_states_at_300_K_per_cm3": 6.8e+18, "distance_to_the_next_conduction_band_eV": 2.43, "hole_mass_mₑ": 2.4, "hole_density_of_states_mass_mₑ": 7.6, "effective_density_of_valence_states_at_300_K_per_cm3": 5.3e+20, "distance_to_the_next_valence_band_eV": 0.0}, "structure": {"cell": {"a": 8.437}, "sites": [["K", "2a", 0, 0, 0], ["Ba", "8c", 0.25, 0.25, 0.25], ["Sb", "6b", 0, 0.5, 0.5], ["O", "12d", 0.25, 0, 0.5], ["O", "12e", 0.279, 0, 0]], "relaxed_in": "r²SCAN", "starting_structure": "a calculated one from the Alexandria database"}, "ground_state": {"method": "r²SCAN", "program": "dft", "energy_above_hull_meV_per_atom": 14, "magnetic_order": "none"}, "notes_on_the_results": {"notes": ["Three bands meet at the valence top, to within 5 meV."]}, "run_times": {"this_property": ["r²SCAN single point with band energies, 2 runs (20 atoms, 32 k-points): 14 s (bands at 8 k-points) and 18 s (bands at 16 k-points) on 4 vCPUs (Intel Xeon).", "r²SCAN single point with band energies, 4 runs (20 atoms, 32 k-points): from 10 s (bands at 88 k-points) to 77 s (bands at 167 k-points) on 16 vCPUs (Intel Xeon), summing to 2.3 min.", "BoltzTraP2, band interpolation and Boltzmann transport (20 atoms, 7 bands, 247 irreducible k-points): 8 s on 4 vCPUs (Intel Xeon).", "Together these used 39 vCPU-minutes."]}}